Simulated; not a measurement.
{"material": "amorphous SiO₂/largely crystalline HfO₂ with an oxide layer of 50% Nb and 50% Tl", "family": "dipole layers between amorphous silica and largely crystalline hafnia", "design": {"dopant": "Nb", "codopant": "Tl", "share": 50}, "added_cations_1e14_per_cm2": {"Nb": 3.63, "Tl": 3.63}, "method": "Learned potentials made this structure. NEP89 quenched the two films, and PET-MAD relaxed them, and then, with every mass set to 25 u, melted the middle of the stack at 5000 K, held it at 3200 K for 4.5 ps, cooled it to 1400 K in 9 ps and then to 100 K, and relaxed it. r²SCAN at 500 eV (PAW, Γ point, dipole correction) then relaxed it for up to 12 steps, towards 0.12 eV/Å. Atoms tagged 0 stayed where the potentials put them, and those tagged 2 moved as one body. The undoped stacks' and crystalline oxides' values were calculated beforehand in the DFT code, with the same PAW files. A threshold shift is the vacuum step of a blank, which is the same stack with a layer of HfO₂, less this stack's.", "check_against_measurements": "This method missed its check: for six elements, differences between mean shifts were 0.32 V off, where 0.25 was allowed and predicting no change gives 0.44. That supports a large change's direction, and not its size. The other quantities are unchecked. No measured shift was compared for Nb. No measured shift was compared for Tl.", "limits": "There is no silicon channel, gate metal or fixed charge, and the layer was put at the interface by hand. The potentials have no explicit long-range electrostatics. PET-MAD's energies favour large dipoles more than r²SCAN's do, so it probably exaggerates differences between layers. The slab's free faces can set its gap. The melt's height is fixed by an assumed volume for each oxide, which the added thickness mostly repeats.", "note": "This is one small glass. Its step scatters from glass to glass by 0.6 to 1.2 V, depending on the layer, so only the mean of many is a prediction. A state's shares are as the DFT code divides it among the atoms, and another division would give other shares.", "zero_of_the_shifts": "The blank only adds HfO₂ to HfO₂, which should shift nothing, yet its vacuum step lies 0.26 ± 0.05 V from that of the stack with no layer, for an unknown cause. So the zero of these shifts is unsure by about that much, and those from the blank were mostly more negative than the measured ones.", "threshold_shift_of_all_cells_V": {"mean": -0.577, "standard_error": 0.077, "cells": 125, "mean_from_the_stack_with_no_layer": -0.313}, "r2SCAN": {"vacuum_step_hafnia_less_silica_eV": -0.699, "slab_gap_eV": 3.528, "highest_filled_state_shares": {"O": 0.92, "Si": 0.0, "Hf": 0.02, "Nb": 0.01, "Tl": 0.04}, "lowest_empty_state_shares": {"O": 0.32, "Si": 0.01, "Hf": 0.01, "Nb": 0.57, "Tl": 0.08}, "threshold_shift_V": -0.277, "largest_force_left_eV_per_angstrom": 0.134, "dopants": {"Nb": {"effective_coordination_number": 4.77, "oxygen_bond_angstrom": 1.941, "share_of_its_oxygens_on_Si": 0.32, "share_of_its_oxygens_on_Hf": 0.47}, "Tl": {"effective_coordination_number": 4.7, "oxygen_bond_angstrom": 2.869, "share_of_its_oxygens_on_Si": 0.32, "share_of_its_oxygens_on_Hf": 0.47}}, "Si_O_Si_bridges": 45, "oxygens_on_one_Si": 6, "O_O_bonds": 0}, "structure_from_the_learned_potentials": {"cell_angstrom": [10.5, 10.5, 30.0], "elements": "O O O O O O Si O Si Si Si O O O O O Si Si Si O O O O O O Si Si Si O O O Si O O O O Si O O O O Si O O O O Si Si O O Si Si O O Si O O O O O Si Si Si Si O O O Si O O O Si O O Hf O O Hf O Hf O O O Hf O Hf O O O O Hf O Hf Hf Hf Hf O O O O O O Hf O O O Hf O Hf O O O O Hf O O Hf Hf O O O Hf O O Hf O Hf O O O Hf Hf O O O Hf Hf O O O O Hf O O O Nb O O Tl O O O Tl O Tl O Nb Tl O Nb O Nb O O", "tags": "10111001101101000101001001100010000101111001000010001111001111100101010121112212222122111221211121121122211112112222121221122112211122122111222111111111111111111111", "positions_angstrom": [[7.846, 2.643, 10.022], [5.072, 6.774, 6.729], [5.826, 5.526, 9.88], [7.98, 4.272, 11.966], [1.116, 8.091, 12.281], [7.881, 7.636, 6.391], [1.552, 8.604, 6.734], [5.75, 8.01, 10.882], [4.222, 5.25, 10.016], [4.148, 9.952, 6.566], [7.566, 10.498, 11.891], [3.739, 6.388, 11.106], [2.979, 3.093, 6.636], [1.926, 1.924, 18.666], [3.766, 5.393, 8.458], [9.77, 1.144, 8.823], [4.413, 2.364, 6.867], [4.35, 7.809, 11.685], [8.202, 1.289, 9.227], [3.798, 3.804, 10.623], [1.189, 4.68, 8.218], [5.832, 3.13, 6.559], [1.66, 0.212, 12.537], [2.469, 7.542, 7.598], [9.342, 5.638, 5.67], [0.884, 6.531, 11.875], [2.006, 1.614, 13.3], [9.357, 4.074, 6.117], [6.7, 7.83, 8.583], [0.802, 9.751, 7.598], [1.134, 6.427, 10.247], [0.252, 5.694, 9.079], [4.373, 0.968, 6.019], [9.897, 6.681, 8.078], [2.63, 5.498, 6.135], [7.961, 6.672, 10.606], [3.447, 0.871, 9.02], [8.033, 1.517, 12.372], [0.882, 9.838, 10.202], [5.807, 2.689, 11.744], [7.696, 6.612, 13.696], [7.42, 2.819, 6.839], [1.883, 1.278, 8.837], [2.071, 3.89, 15.019], [0.444, 3.66, 6.029], [4.423, 2.023, 8.456], [1.805, 4.212, 6.761], [0.62, 0.262, 8.837], [6.145, 10.092, 12.558], [3.784, 10.035, 8.159], [9.432, 7.019, 6.538], [6.34, 7.835, 7.005], [3.276, 8.97, 11.326], [9.673, 4.82, 9.939], [6.558, 6.982, 9.934], [1.66, 5.452, 12.855], [8.34, 2.939, 5.431], [7.462, 1.465, 7.772], [9.845, 6.172, 12.154], [3.851, 1.055, 10.592], [4.249, 2.424, 11.395], [8.818, 5.429, 11.175], [1.041, 4.223, 13.807], [3.541, 6.37, 7.184], [8.438, 3.956, 7.515], [7.722, 0.074, 10.226], [2.795, 9.296, 5.861], [7.418, 2.803, 11.573], [5.598, 9.187, 6.441], [8.415, 9.258, 12.557], [0.24, 7.899, 5.995], [1.716, 9.426, 11.548], [7.749, 3.121, 22.551], [7.023, 6.309, 16.151], [2.167, 6.507, 20.379], [8.67, 6.773, 18.789], [7.748, 10.122, 22.551], [3.91, 1.367, 23.048], [7.258, 3.814, 14.891], [1.245, 6.616, 24.143], [7.792, 1.369, 24.508], [10.277, 6.618, 22.749], [10.276, 3.118, 22.751], [7.84, 3.336, 20.372], [2.539, 4.867, 24.519], [1.245, 3.116, 24.144], [1.108, 8.282, 20.688], [3.681, 9.937, 18.864], [8.641, 1.448, 20.891], [7.792, 4.868, 24.506], [6.499, 3.115, 24.138], [3.629, 8.378, 20.917], [9.162, 4.867, 23.035], [2.306, 3.032, 20.436], [5.061, 4.893, 19.451], [7.576, 10.196, 20.429], [0.099, 1.366, 24.564], [3.607, 4.897, 20.977], [8.942, 10.207, 18.982], [5.353, 1.366, 24.569], [1.264, 4.072, 17.426], [10.042, 4.617, 14.261], [1.245, 10.115, 24.144], [0.098, 4.868, 24.565], [2.499, 6.62, 22.562], [0.952, 2.809, 12.945], [10.308, 4.945, 18.426], [8.928, 4.992, 20.806], [4.401, 1.35, 18.831], [10.275, 10.116, 22.752], [0.94, 9.92, 18.803], [3.628, 1.288, 20.811], [5.023, 10.116, 22.756], [6.499, 6.615, 24.137], [2.54, 1.37, 24.52], [5.352, 8.365, 24.569], [4.854, 8.248, 19.232], [9.162, 1.367, 23.036], [0.971, 1.302, 20.769], [2.497, 3.121, 22.56], [7.75, 6.62, 22.551], [7.541, 6.651, 20.489], [3.686, 6.559, 19.007], [2.54, 8.369, 24.517], [3.912, 8.366, 23.046], [8.916, 8.349, 20.861], [10.15, 8.376, 19.145], [5.352, 4.866, 24.569], [7.791, 8.368, 24.505], [9.411, 3.096, 18.978], [2.236, 10.025, 20.431], [10.413, 1.227, 19.015], [0.098, 8.365, 24.566], [5.023, 3.116, 22.756], [7.046, 8.844, 15.161], [6.499, 10.115, 24.138], [9.163, 8.366, 23.035], [0.805, 6.725, 18.729], [6.181, 0.777, 19.525], [6.526, 3.494, 18.84], [5.024, 6.615, 22.754], [3.91, 4.866, 23.047], [2.497, 10.122, 22.561], [3.743, 1.787, 16.886], [6.194, 6.56, 18.829], [8.361, 5.187, 15.036], [4.906, 7.732, 13.222], [2.028, 1.263, 14.876], [10.024, 9.991, 15.165], [6.38, 8.463, 20.542], [3.89, 3.3, 19.117], [6.128, 8.886, 17.72], [4.476, 4.901, 14.426], [0.249, 1.526, 16.902], [4.438, 10.488, 15.103], [6.389, 4.946, 20.912], [6.882, 8.32, 13.477], [7.577, 2.212, 16.878], [9.18, 4.98, 16.744], [7.486, 7.656, 17.281], [1.153, 4.665, 20.173], [1.877, 2.451, 16.62], [9.176, 8.409, 17.037], [3.481, 2.206, 12.819]]}, "structure_after_r2SCAN": {"cell_angstrom": [10.5, 10.5, 30.0], "elements": "O O O O O O Si O Si Si Si O O O O O Si Si Si O O O O O O Si Si Si O O O Si O O O O Si O O O O Si O O O O Si Si O O Si Si O O Si O O O O O Si Si Si Si O O O Si O O O Si O O Hf O O Hf O Hf O O O Hf O Hf O O O O Hf O Hf Hf Hf Hf O O O O O O Hf O O O Hf O Hf O O O O Hf O O Hf Hf O O O Hf O O Hf O Hf O O O Hf Hf O O O Hf Hf O O O O Hf O O O Nb O O Tl O O O Tl O Tl O Nb Tl O Nb O Nb O O", "tags": "10111001101101000101001001100010000101111001000010001111001111100101010121112212222122111221211121121122211112112222121221122112211122122111222111111111111111111111", "positions_angstrom": [[7.835, 2.653, 10.002], [5.072, 6.774, 6.729], [5.791, 5.529, 9.904], [7.946, 4.318, 11.926], [1.089, 8.184, 12.275], [7.881, 7.636, 6.391], [1.552, 8.604, 6.734], [5.726, 7.99, 10.899], [4.187, 5.262, 10.021], [4.148, 9.952, 6.566], [7.5, 10.552, 11.832], [3.673, 6.433, 11.047], [2.979, 3.093, 6.636], [1.627, 2.213, 18.428], [3.766, 5.393, 8.458], [9.77, 1.144, 8.823], [4.413, 2.364, 6.867], [4.256, 7.86, 11.612], [8.202, 1.289, 9.227], [3.745, 3.83, 10.624], [1.189, 4.68, 8.218], [5.832, 3.13, 6.559], [1.639, 0.307, 12.493], [2.469, 7.542, 7.598], [9.342, 5.638, 5.67], [0.816, 6.648, 11.827], [1.914, 1.734, 13.25], [9.357, 4.074, 6.117], [6.7, 7.83, 8.583], [0.802, 9.751, 7.598], [1.094, 6.517, 10.208], [0.252, 5.694, 9.079], [4.373, 0.968, 6.019], [9.897, 6.681, 8.078], [2.63, 5.498, 6.135], [7.967, 6.663, 10.488], [3.447, 0.871, 9.02], [7.982, 1.554, 12.343], [0.819, 9.863, 10.199], [5.771, 2.742, 11.712], [7.482, 6.715, 13.465], [7.42, 2.819, 6.839], [1.883, 1.278, 8.837], [1.851, 4.118, 14.96], [0.444, 3.66, 6.029], [4.423, 2.023, 8.456], [1.805, 4.212, 6.761], [0.62, 0.262, 8.837], [6.036, 10.184, 12.406], [3.784, 10.035, 8.159], [9.432, 7.019, 6.538], [6.34, 7.835, 7.005], [3.215, 9.028, 11.195], [9.715, 4.804, 9.967], [6.53, 6.977, 9.927], [1.561, 5.558, 12.788], [8.34, 2.939, 5.431], [7.462, 1.465, 7.772], [9.77, 6.315, 12.098], [3.839, 1.088, 10.59], [4.208, 2.458, 11.406], [8.805, 5.462, 11.14], [0.873, 4.346, 13.688], [3.541, 6.37, 7.184], [8.438, 3.956, 7.515], [7.694, 0.08, 10.184], [2.795, 9.296, 5.861], [7.38, 2.846, 11.542], [5.598, 9.187, 6.441], [8.298, 9.303, 12.505], [0.24, 7.899, 5.995], [1.684, 9.506, 11.53], [7.278, 3.652, 22.256], [6.675, 6.53, 15.896], [1.756, 7.085, 20.094], [8.269, 7.172, 18.526], [7.277, 10.653, 22.257], [3.439, 1.898, 22.754], [7.091, 3.988, 14.872], [0.774, 7.147, 23.849], [7.322, 1.9, 24.214], [9.806, 7.149, 22.455], [9.805, 3.649, 22.457], [7.359, 3.791, 20.094], [2.069, 5.398, 24.225], [0.774, 3.647, 23.849], [0.685, 8.831, 20.384], [3.32, 10.499, 18.585], [8.148, 1.947, 20.611], [7.321, 5.399, 24.212], [6.028, 3.646, 23.843], [3.184, 8.907, 20.609], [8.691, 5.398, 22.741], [1.809, 3.541, 20.161], [4.558, 5.403, 19.175], [7.179, 10.639, 20.158], [-0.372, 1.897, 24.269], [3.182, 5.46, 20.692], [8.524, 10.726, 18.679], [4.882, 1.896, 24.274], [0.831, 4.382, 17.329], [9.842, 4.655, 14.088], [0.774, 10.646, 23.849], [-0.373, 5.399, 24.271], [2.028, 7.151, 22.267], [0.903, 2.939, 12.811], [9.926, 5.41, 18.256], [8.481, 5.454, 20.52], [4.077, 2.0, 18.626], [9.804, 10.647, 22.458], [0.503, 10.401, 18.497], [3.215, 1.882, 20.558], [4.552, 10.647, 22.462], [6.028, 7.146, 23.842], [2.069, 1.901, 24.226], [4.881, 8.896, 24.274], [4.455, 8.804, 18.923], [8.692, 1.898, 22.742], [0.492, 1.86, 20.463], [2.026, 3.652, 22.266], [7.279, 7.151, 22.256], [7.107, 7.113, 20.187], [3.276, 7.117, 18.709], [2.069, 8.9, 24.223], [3.441, 8.897, 22.752], [8.476, 8.844, 20.544], [9.722, 8.85, 18.831], [4.881, 5.397, 24.274], [7.32, 8.899, 24.211], [8.874, 3.573, 18.654], [1.833, 10.577, 20.083], [9.967, 1.701, 18.692], [-0.373, 8.896, 24.271], [4.552, 3.647, 22.462], [6.835, 9.01, 15.011], [6.028, 10.646, 23.844], [8.692, 8.897, 22.741], [0.411, 7.212, 18.455], [5.745, 1.04, 19.212], [5.817, 3.662, 18.716], [4.553, 7.146, 22.46], [3.439, 5.397, 22.753], [2.026, 10.653, 22.267], [3.51, 2.259, 16.674], [5.791, 6.995, 18.506], [8.175, 5.395, 14.814], [4.713, 7.848, 13.168], [1.771, 1.459, 14.828], [9.745, 10.335, 15.038], [5.955, 8.905, 20.243], [3.283, 3.922, 18.766], [5.693, 9.233, 17.317], [4.434, 5.097, 14.43], [-0.154, 1.958, 16.646], [4.134, 10.605, 15.33], [5.958, 5.422, 20.572], [6.678, 8.439, 13.341], [7.087, 2.257, 16.664], [9.015, 5.621, 16.448], [7.072, 7.964, 16.958], [0.706, 5.21, 19.987], [1.563, 2.79, 16.48], [8.774, 8.817, 16.83], [3.424, 2.271, 12.821]]}, "run_times": ["melt and quench of 2 cells with the learned potential PET-MAD, 64 runs (164 atoms): 2,164 to 11,485 s each on 4 vCPUs (AMD EPYC, Intel Xeon).", "r²SCAN relaxation, 126 runs (164 atoms): 118 to 1,470 s each on 16 vCPUs (AMD EPYC, Intel Xeon).", "HSE06 single point, 4 runs (164 atoms): 446 to 1,003 s each on 16 vCPUs (AMD EPYC, Intel Xeon)."]}